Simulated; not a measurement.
{"formula": "HoAu2", "space_group": "I4/mmm", "property": "relaxed structure and ground state", "method": {"name": "PBE0", "program": "our DFT code", "in_general": "The crystal is relaxed with density functional theory in our DFT code, a plane-wave PAW code, using PBE0, a hybrid functional with a quarter of exact exchange, with spin. DFT starts from a learned potential's guess (PET-MAD or PET-OMat) where that lies near the starting structure, and from the starting structure too where the guess goes far. A few collinear magnetic orders are tried wherever a moment survives, and the relaxation keeps the starting symmetry unless such an order lowers it. All this is at 0 K, for perfectly ordered crystals, without zero-point energy, spin–orbit coupling, a Hubbard U or long-range dispersion forces. Here r²SCAN relaxes each crystal first and searches its magnetic orders. PBE0 then relaxes it again on a coarser k-mesh, and its energy is corrected to the usual mesh by the change that r²SCAN shows between the two. In HSE06, where we tested it, that leaves an error of about 2 meV per atom in an insulator, and up to 20 in a metal. Where both functionals give a crystal no moments and a gap of over 0.15 eV, and r²SCAN shows that the coarser mesh displaces its structure, that is corrected in the same way.", "caveats": ["Holding 4f in the core can leave false steps in formation energy against La and Lu, which keep it in the valence. We haven't measured them in PBE0. A frozen 4f shell overstates the lanthanides' contraction. In our r²SCAN tests against measured cells, insulators' volumes were typically 2% too large with Pr or Nd and 1 to 2% too small with Dy to Tm, against 0.5% too large with Y, La or Lu.", "Our PAW files hold the 4f electrons of Ho in the core, as those of a trivalent ion, so its 4f moments and levels are left out unless a method treats that shell by name."]}, "notes": ["Ho is calculated as trivalent, with its 4f electrons held in the core, so their moment and levels are left out. Its PAW file is pslibrary's, regenerated by Quantum ESPRESSO 7.5's atomic code with an added f projector that was set by agreement with VASP.", "Holding 4f in the core can leave false steps in formation energy against La and Lu, which keep it in the valence. We haven't measured them in PBE0. A frozen 4f shell overstates the lanthanides' contraction. In our r²SCAN tests against measured cells, insulators' volumes were typically 2% too large with Pr or Nd and 1 to 2% too small with Dy to Tm, against 0.5% too large with Y, La or Lu.", "PBE0 began from r²SCAN's result, and ran on a coarser k-mesh. Its energy is corrected to the usual mesh by the change that r²SCAN shows between the two, which in a metal leaves it uncertain by 5 to 20 meV per atom."], "values": {"volume_Å3_per_atom": 20.52, "density_g_per_cm3": 15.07, "band_gap_eV": 0.0, "magnetic_order_without_4f_moments": "none"}, "structure": {"cell": {"a": 3.701, "c": 8.991}, "sites": [["Ho", "2a", 0, 0, 0], ["Au", "4e", 0, 0, 0.3351]], "relaxed_in": "PBE0", "starting_structure": "a measured one from the Crystallography Open Database", "before_relaxation": {"space_group": "I4/mmm", "cell": {"a": 3.677, "c": 8.94}, "sites": [["Ho", "2a", 0, 0, 0], ["Au", "4e", 0, 0, 0.333]]}}, "measured": ["Measured at an unlisted temperature: a = 3.677 Å and c = 8.940 Å (Atoji, The Journal of Chemical Physics, 1972; COD 1510419). The relaxed volume is 1.9% larger. In the measured cell, the relaxed fractional coordinates put every atom within 0.02 Å of its measured place."], "notes_on_the_results": {"notes": ["Relaxed HoAu₂: space group I4/mmm, 3 atoms in the primitive cell, 20.52 Å³ per atom, 15.07 g/cm³", "Neighbours: Ho has 10 Au at 3.01 Å and 4 Ho at 3.70 Å. Au has 5 Au (1 at 2.96 and 4 at 3.03 Å) and 5 Ho at 3.01 Å.", "Formation energy: −0.909 eV per atom, from hcp Ho (space group P6_3/mmc, with weak ferrimagnetic 5d moments in PBE0) and fcc Au (space group Fm-3m).", "Magnetism: no moments. Ho's 4f moment is left out, since its 4f electrons are held in the core. No lower state with moments came from a search in r²SCAN.", "r²SCAN had relaxed the crystal to 20.44 Å³ per atom.", "Band gap (PBE0): none, so it is a metal."]}, "run_times": {"this_calculation": ["Our DFT code, r²SCAN single point, 6 runs (3 atoms): from 3 s (512 k-points, spin-polarised, light settings) to 8 s (3,888 k-points) on 4 vCPUs (AMD EPYC), summing to 28 s.", "Our DFT code, r²SCAN relaxation (3 atoms, 600 k-points, 6 steps): 6 s on 4 vCPUs (AMD EPYC).", "Our DFT code, r²SCAN relaxation (3 atoms, 3,888 k-points, 5 steps): 11 s on 16 vCPUs (Intel Xeon).", "Our DFT code, PBE0 relaxation (3 atoms, 432 k-points, 4 steps): 2.4 min on 16 vCPUs (AMD EPYC).", "Together these used 44 vCPU-minutes."]}}